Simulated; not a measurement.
{"formula": "Rb2Co3AcF12", "space_group": "R-3", "property": "electric field gradients and quadrupole couplings", "method": {"name": "r²SCAN+U (U = 2.3 eV on Co)", "program": "dft", "known_error": "In our tests on 74 crystals, none a known magnet or with a U, 83 quadrupole couplings lay typically 10% from the measured ones, but small ones can be far off, and in four salts with nearly degenerate d orbitals Fe's Mössbauer splittings were mostly 1.6 to 3 times too large."}, "notes": ["The gradients are for atoms at rest. Vzz is the tensor's principal value of largest size. A coupling is the size of eQVzz/h, for the isotope's tabulated quadrupole moment Q (Stone, IAEA, INDC(NDS)-0833, 2021). A site's number counts its element's sites in the structure's order.", "We haven't compared a gradient at Ac with measurement, so the known error doesn't cover it.", "The gradients are those of the magnetic state, whose order, uneven filling of the orbitals or slight distortion can give a site a gradient or an asymmetry that the structure's symmetry forbids. Where it makes a site's atoms differ, the largest is given. An NQR line leaves out the hyperfine field of that order, which would split it.", "The values leave out spin–orbit coupling.", "The remaining notes are on the crystal's structure and ground state.", "r²SCAN+U can choose the wrong magnetic order, or give one to a crystal that really has none.", "With a U, an order of the d orbitals can distort a crystal far more than it really does."], "caution": "Some of these results are doubtful; see the notes after them.", "structure": {"cell": {"a": 7.578, "c": 16.781}, "sites": [["Rb", "6c", 0, 0, 0.3921], ["Co", "9d", 0.5, 0, 0.5], ["Ac", "3a", 0, 0, 0], ["F", "18f", 0.0317, 0.5122, 0.3845], ["F", "18f", 0.0879, 0.5456, 0.8088]], "relaxed_in": "r²SCAN+U (U = 2.3 eV on Co)", "starting_structure": "a calculated one from the Alexandria database"}, "values": {"sites": {"Rb": {"Vzz_1e21_V_per_m2": -0.05, "asymmetry": 0.0, "isotope": "87Rb", "quadrupole_coupling_size_MHz": 0.149, "highest_NQR_line_MHz": 0.075}, "Co": {"Vzz_1e21_V_per_m2": 9.76, "asymmetry": 0.57, "Vzz_axis": "at 47° to its shortest bond (to F)", "isotope": "59Co", "quadrupole_coupling_size_MHz": 99.1, "highest_NQR_line_MHz": 20.5}, "Ac": {"Vzz_1e21_V_per_m2": 37.3, "asymmetry": 0.0}, "F1": {"Vzz_1e21_V_per_m2": 5.64, "asymmetry": 0.38}, "F2": {"Vzz_1e21_V_per_m2": 6.55, "asymmetry": 0.19}}}, "ground_state": {"method": "r²SCAN+U", "program": "dft", "energy_above_hull_meV_per_atom": 54, "magnetic_order": "ferromagnetic", "kind_of_order_is_decided_in_this_method": false}, "notes_on_the_results": {"notes": ["By Löwdin's projections, Co's d orbitals hold 7.00 electrons, and dxy + dx²−y² − (dxz + dyz)/2 − dz² is +0.39, with z along the axis of Vzz. These counts move charge from anions to cations, so they compare only between sites with like neighbours, and to about 0.03 electron. A positive imbalance makes Vzz more positive, but uneven p orbitals, which aren't counted, often outweigh it.", "At Rb, Ac, F1 and F2, a coarser mesh of k-points may change the gradient by up to a quarter, or by 0.04 × 10²¹ V/m² where it is small.", "The remaining notes are on the crystal's structure and ground state.", "The crystal's structure is within 0.1 Å of space group R-3m.", "The crystal's relaxation began in space group R-3m with 18 atoms in the primitive cell, and didn't keep that symmetry.", "The magnetic order is undecided, since the lowest states are too close to rank with confidence.", "The electrons with a U may settle in several states, and this is the lowest that a search found in this cell.", "The ground state's Fermi level lies about 0.2 eV above a gap of about 0.7 eV, with 2 electrons between them for every 18 atoms, and about 0.2 eV below a gap of about 2.6 eV, with 1 hole between them for every 18 atoms.", "The crystal comes out as a metal with its U, which suits insulators: a U favours moments, and an order of charges or orbitals that would open a gap can be missed."]}, "run_times": {"this_property": ["r²SCAN+U single point with electric field gradients, 2 runs (18 atoms, spin-polarised): 80 s (324 k-points) and 3.8 min (9×9×9 k-mesh) on 16 vCPUs (Intel Xeon).", "r²SCAN+U single point (18 atoms, 400 k-points, spin-polarised): 1.7 min on 16 vCPUs (Intel Xeon).", "Together these used 1.8 vCPU-hours."]}}